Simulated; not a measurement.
{"formula": "V2RhAu", "space_group": "P4/mmm", "property": "magnetic ordering temperature, exchange couplings and magnons", "method": {"name": "r²SCAN linear response, with a classical Monte Carlo", "program": "The DFT code and UppASD 6.0.2"}, "notes": ["The spins are turned slightly, with all the electrons free to relax, and the energy is mapped on E = −Σ J e·e over pairs of unit vectors, so a positive J favours parallel spins.", "The Curie–Weiss temperature is much rougher than an ordering temperature, and can have the wrong sign where couplings compete.", "A coupling's neighbours are the number of such pairs that an atom of its first site has, on average.", "The values leave out spin–orbit coupling.", "The remaining notes are on the crystal's structure and ground state.", "r²SCAN can give a metal moments that are too large, or that the real one lacks, and can choose the wrong order."], "caution": "Some of these results are doubtful; see the notes after them.", "structure": {"cell": {"a": 3.851, "c": 3.897}, "sites": [["V", "2e", 0, 0.5, 0.5], ["Rh", "1a", 0, 0, 0], ["Au", "1c", 0.5, 0.5, 0]], "relaxed_in": "r²SCAN", "starting_structure": "a calculated one from the Alexandria database"}, "values": {"neel_temperature_K": 322, "mean_field_temperature_K": 552, "curie_weiss_temperature_K": -1220, "model_keeps_the_order": true, "magnon_bandwidth_meV": 250, "fastest_magnon_speed_km_per_s": 85, "slowest_magnon_speed_km_per_s": 57, "mean_spins_with_what_they_induce_μB": {"V": 1.3}, "chief_couplings": [{"pair": "V–V", "distance_Å": 2.72, "neighbours": 4, "spins": "opposed", "J_meV": -46.1}, {"pair": "V–V", "distance_Å": 3.85, "neighbours": 4, "spins": "parallel", "J_meV": {"from": -23.0, "to": -17.2}}, {"pair": "V–V", "distance_Å": 3.9, "neighbours": 2, "spins": "parallel", "J_meV": -9.8}, {"pair": "V–V", "distance_Å": 4.75, "neighbours": 8, "spins": "opposed", "J_meV": -4.9}, {"pair": "V–V", "distance_Å": 5.45, "neighbours": 4, "spins": "parallel", "J_meV": -4.2}, {"pair": "V–V", "distance_Å": 5.48, "neighbours": 4, "spins": "parallel", "J_meV": 5.5}, {"pair": "V–V", "distance_Å": 5.48, "neighbours": 4, "spins": "parallel", "J_meV": 1.3}]}, "ground_state": {"method": "r²SCAN", "program": "dft", "energy_above_hull_meV_per_atom": 78, "magnetic_order": "antiferromagnetic"}, "notes_on_the_results": {"notes": ["The state that began with all its spins parallel has lost its moments, and lies 62 meV per spin above this order in r²SCAN, which is far less than parallel spins do in the model. So its spins don't follow the model, and none of these values can be relied on.", "In this calculation it is a metal.", "All of one atom's couplings add up to: V +143 meV. In such a sum each counts as positive where it favours this order. The model fades them out between 12 and 24 Å, and each sum is of the faded ones, though the chief couplings are given whole. In the model, parallel spins lie 230 meV per spin above this order, with the structure held.", "In the model this order is stable against every small turn, so no spiral, canting or other order lies lower.", "Couplings that oppose this order cancel 54% of those that favour it. The Monte Carlo's figure is sensitive to errors in that share.", "The magnons are from linear spin-wave theory without anisotropy. The higher magnons would be broadened by the electrons' spin flips.", "The response is on a k-mesh of 1,458 points, with a smearing of 0.1 eV.", "A metal's distant couplings converge slowly. In our test on 142 metals of up to 16 atoms, by the force theorem, a k-mesh 1.5 times as fine, with the couplings faded out by 36 Å, changed the mean-field temperature by a median 1%. It changed those stiffnesses and magnon speeds that we would give as values by a median 3%, and one in ten by over 14%, and it reversed the order's stability against small turns in 9 of the metals."]}, "run_times": {"this_property": ["r²SCAN single point (4 atoms, 250 k-points, spin-polarised, light settings): 7 s on 4 vCPUs (Intel Xeon).", "r²SCAN single point with exchange couplings (4 atoms, 1,458 k-points, spin-polarised): 7.3 min on 4 vCPUs (Intel Xeon).", "UppASD, classical Heisenberg Monte Carlo temperature scan with the model's ground state and spin waves (2 spins and 2,004 couplings per cell, supercells of some thousands of spins): 7.9 min on 4 vCPUs (Intel Xeon).", "Together these used 61 vCPU-minutes."]}}